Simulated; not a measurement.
{"material": "amorphous SiO₂/largely crystalline HfO₂ with an oxide layer of 50% Tm and 50% Zr", "family": "dipole layers between amorphous silica and largely crystalline hafnia", "design": {"dopant": "Tm", "codopant": "Zr", "share": 50}, "added_cations_1e14_per_cm2": {"Tm": 3.63, "Zr": 3.63}, "method": "Learned potentials made this structure. NEP89 quenched the two films, and PET-MAD relaxed them, and then, with every mass set to 25 u, melted the middle of the stack at 5000 K, held it at 3200 K for 4.5 ps, cooled it to 1400 K in 9 ps and then to 100 K, and relaxed it. r²SCAN in our DFT code at 500 eV (PAW, Γ point, dipole correction) then relaxed it for up to 12 steps, towards 0.12 eV/Å. Atoms tagged 0 stayed where the potentials put them, and those tagged 2 moved as one body. The undoped stacks' and crystalline oxides' values were calculated beforehand in our DFT code, with the same PAW files. A threshold shift is the vacuum step of a blank, which is the same stack with a layer of HfO₂, less this stack's. The learned potential is poor for open 4f shells, so it melted Lu in place of Tm, and only the DFT relaxation tells the two apart. There Tm is trivalent, with its 4f electrons held in the core, so their levels are left out of the gap.", "check_against_measurements": "This method missed its check: for six elements, differences between mean shifts were 0.32 V off, where 0.25 was allowed and predicting no change gives 0.44. That supports a large change's direction, and not its size. The other quantities are unchecked. No measured shift was compared for Tm. No measured shift was compared for Zr.", "limits": "There is no silicon channel, gate metal or fixed charge, and the layer was put at the interface by hand. The potentials have no explicit long-range electrostatics. PET-MAD's energies favour large dipoles more than r²SCAN's do, so it probably exaggerates differences between layers. The slab's free faces can set its gap. The melt's height is fixed by an assumed volume for each oxide, which the added thickness mostly repeats.", "note": "This is one small glass. Its step scatters from glass to glass by 0.6 to 1.2 V, depending on the layer, so only the mean of many is a prediction. A state's shares are as our DFT code divides it among the atoms, and another division would give other shares.", "caution": "Some of these results are doubtful; see the notes after them.", "zero_of_the_shifts": "The blank only adds HfO₂ to HfO₂, which should shift nothing, yet its vacuum step lies 0.26 ± 0.05 V from that of the stack with no layer, for an unknown cause. So the zero of these shifts is unsure by about that much, and those from the blank were mostly more negative than the measured ones. This layer's mean shift is negative from the blank and positive from the stack with no layer, so the calculation doesn't show which way it moves a threshold.", "threshold_shift_of_all_cells_V": {"mean": -0.135, "standard_error": 0.071, "cells": 128, "mean_from_the_stack_with_no_layer": 0.13}, "r2SCAN": {"vacuum_step_hafnia_less_silica_eV": -2.057, "slab_gap_eV": 3.447, "highest_filled_state_shares": {"O": 0.93, "Si": 0.07, "Hf": 0.0, "Tm": 0.0, "Zr": 0.0}, "lowest_empty_state_shares": {"O": 0.4, "Si": 0.0, "Hf": 0.53, "Tm": 0.0, "Zr": 0.06}, "threshold_shift_V": 0.79, "largest_force_left_eV_per_angstrom": 0.091, "dopants": {"Tm": {"effective_coordination_number": 5.6, "oxygen_bond_angstrom": 2.248, "share_of_its_oxygens_on_Si": 0.36, "share_of_its_oxygens_on_Hf": 0.64}, "Zr": {"effective_coordination_number": 5.32, "oxygen_bond_angstrom": 2.085, "share_of_its_oxygens_on_Si": 0.52, "share_of_its_oxygens_on_Hf": 0.48}}, "Si_O_Si_bridges": 39, "oxygens_on_one_Si": 17, "O_O_bonds": 0}, "structure_from_the_learned_potentials": {"cell_angstrom": [10.5, 10.5, 29.0], "elements": "O O Si O O O O O O Si Si O Si Si Si O O O Si O O O Si O O O Si Si O O Si O O O Si O Si O O Si O O O O O Si O Si O Si Si O O Si Si Si O O O O O Si O O O O Si Si O O O O Hf O O Hf Hf O O Hf O O O Hf O O O O O O O O O Hf O O O Hf Hf O O Hf O Hf O O Hf O Hf O Hf O O O Hf O Hf Hf O O O O O Hf Hf O Hf Hf Hf Hf O O O O O O Hf O O O O Hf O O O Tm O O O O O Zr O Zr Zr O Tm Zr O O Tm O Tm O O O", "tags": "0111101110000010111110111110000101101110001000100110001101101110110101012112212111112221121122221122211112222121211112222211211211111122112222221111111111111111111111", "positions_angstrom": [[4.499, 5.243, 7.832], [1.901, 2.564, 9.569], [5.769, 4.22, 14.514], [6.591, 8.212, 12.912], [3.643, 8.315, 11.802], [5.368, 9.921, 7.662], [5.674, 5.368, 15.701], [8.694, 8.522, 8.173], [8.331, 7.583, 10.96], [0.792, 3.009, 8.482], [7.914, 2.068, 6.208], [8.447, 5.785, 8.341], [2.76, 0.124, 5.468], [0.438, 2.083, 5.698], [9.018, 7.208, 8.86], [2.792, 8.955, 5.054], [0.57, 2.765, 18.721], [10.353, 6.938, 9.793], [9.121, 9.581, 14.766], [7.93, 10.112, 11.622], [1.997, 9.884, 13.256], [0.823, 3.657, 5.313], [4.438, 8.26, 10.397], [6.246, 1.51, 9.565], [10.37, 9.254, 11.198], [0.434, 3.841, 11.268], [2.051, 3.538, 10.869], [3.788, 9.513, 7.855], [1.086, 4.467, 7.764], [6.609, 2.054, 5.203], [2.963, 7.455, 5.885], [3.1, 4.654, 10.279], [4.731, 3.863, 5.578], [5.719, 2.5, 11.811], [4.455, 5.17, 9.464], [4.02, 1.155, 5.049], [8.599, 4.28, 14.758], [0.076, 6.956, 12.524], [5.97, 8.804, 10.441], [8.201, 5.135, 6.884], [9.337, 1.757, 5.455], [6.716, 5.608, 6.315], [8.675, 5.653, 15.682], [8.079, 3.522, 6.912], [2.84, 0.066, 7.087], [6.01, 0.874, 8.078], [4.57, 6.718, 9.933], [5.057, 2.26, 5.736], [9.622, 5.495, 6.114], [9.629, 2.909, 10.733], [6.479, 2.876, 10.453], [3.342, 8.028, 7.362], [1.396, 0.926, 5.008], [5.08, 5.308, 6.303], [3.438, 9.221, 13.115], [7.166, 8.659, 11.507], [7.493, 1.018, 7.399], [4.569, 10.469, 13.126], [7.258, 4.476, 13.833], [1.676, 6.366, 5.902], [5.725, 4.205, 9.858], [9.496, 10.455, 11.848], [9.83, 2.968, 9.142], [4.261, 6.503, 5.504], [3.623, 9.314, 9.457], [8.039, 3.245, 10.874], [0.707, 5.04, 6.251], [10.007, 7.668, 11.207], [0.707, 1.94, 7.28], [2.637, 2.883, 12.238], [5.08, 1.998, 7.348], [9.889, 1.421, 11.343], [8.998, 4.853, 22.454], [2.098, 0.268, 16.609], [5.802, 8.015, 16.216], [3.747, 2.266, 23.559], [7.247, 2.267, 23.561], [3.463, 8.316, 17.584], [5.496, 6.215, 23.934], [3.568, 1.74, 16.682], [3.352, 2.816, 18.835], [2.04, 0.167, 20.144], [8.653, 7.807, 17.161], [9.158, 9.055, 18.574], [0.243, 8.989, 22.178], [9.0, 3.41, 23.983], [3.746, 8.988, 22.174], [3.893, 0.236, 18.307], [0.464, 2.139, 14.458], [3.751, 6.267, 21.975], [9.769, 10.395, 13.468], [8.89, 7.609, 19.949], [7.241, 8.987, 22.176], [8.991, 10.101, 22.461], [7.245, 6.268, 21.975], [8.992, 0.967, 23.933], [1.764, 5.126, 20.207], [1.994, 9.618, 18.272], [5.494, 10.105, 22.464], [7.251, 3.738, 22.167], [1.996, 3.408, 23.977], [0.07, 1.255, 19.914], [5.521, 10.329, 20.259], [7.176, 6.609, 16.74], [5.644, 5.102, 20.313], [0.247, 6.269, 21.974], [5.499, 4.855, 22.452], [5.495, 0.97, 23.94], [0.244, 7.512, 23.564], [8.969, 10.324, 20.327], [3.745, 7.513, 23.564], [6.296, 7.521, 18.635], [8.991, 8.656, 23.988], [3.708, 5.316, 17.847], [1.198, 0.429, 14.752], [0.743, 8.1, 18.866], [7.255, 6.31, 19.922], [0.245, 2.265, 23.557], [1.994, 6.213, 23.93], [3.749, 3.737, 22.165], [1.995, 0.966, 23.93], [0.243, 1.018, 21.974], [7.764, 10.389, 15.181], [7.298, 1.1, 19.792], [7.241, 7.512, 23.565], [1.691, 6.137, 15.133], [0.17, 6.391, 19.83], [1.994, 10.1, 22.458], [5.388, 9.252, 17.868], [1.918, 4.272, 18.296], [10.04, 4.57, 14.018], [8.981, 5.096, 20.234], [3.079, 1.696, 14.714], [7.679, 2.121, 18.029], [3.753, 1.018, 21.976], [1.995, 8.656, 23.986], [4.04, 1.277, 20.002], [5.685, 2.428, 19.881], [7.242, 1.018, 21.977], [0.247, 3.738, 22.163], [5.492, 8.659, 23.992], [1.999, 4.852, 22.452], [8.995, 6.215, 23.932], [5.498, 3.412, 23.978], [7.179, 5.079, 18.161], [9.078, 3.732, 18.455], [0.168, 5.325, 18.095], [8.889, 8.037, 14.435], [2.32, 3.389, 16.46], [10.376, 9.707, 15.761], [0.069, 0.021, 18.333], [6.97, 1.598, 16.254], [8.441, 3.02, 15.74], [5.167, 4.123, 18.584], [10.338, 6.565, 14.462], [5.331, 2.73, 17.088], [1.76, 3.698, 14.384], [4.374, 2.093, 13.112], [5.323, 0.201, 16.257], [3.858, 8.33, 14.425], [5.896, 9.31, 14.498], [8.907, 2.364, 20.143], [3.684, 6.79, 16.001], [4.313, 4.2, 13.802], [7.304, 10.104, 18.244], [5.892, 2.53, 14.658]]}, "structure_after_r2SCAN": {"cell_angstrom": [10.5, 10.5, 29.0], "elements": "O O Si O O O O O O Si Si O Si Si Si O O O Si O O O Si O O O Si Si O O Si O O O Si O Si O O Si O O O O O Si O Si O Si Si O O Si Si Si O O O O O Si O O O O Si Si O O O O Hf O O Hf Hf O O Hf O O O Hf O O O O O O O O O Hf O O O Hf Hf O O Hf O Hf O O Hf O Hf O Hf O O O Hf O Hf Hf O O O O O Hf Hf O Hf Hf Hf Hf O O O O O O Hf O O O O Hf O O O Tm O O O O O Zr O Zr Zr O Tm Zr O O Tm O Tm O O O", "tags": "0111101110000010111110111110000101101110001000100110001101101110110101012112212111112221121122221122211112222121211112222211211211111122112222221111111111111111111111", "positions_angstrom": [[4.499, 5.243, 7.832], [1.86, 2.58, 9.613], [5.526, 4.455, 14.622], [6.454, 8.408, 13.19], [3.441, 8.454, 11.857], [5.368, 9.921, 7.662], [5.436, 5.592, 15.819], [8.463, 8.553, 8.234], [8.194, 7.692, 11.33], [0.792, 3.009, 8.482], [7.914, 2.068, 6.208], [8.447, 5.785, 8.341], [2.76, 0.124, 5.468], [0.438, 2.083, 5.698], [8.954, 7.242, 8.804], [2.792, 8.955, 5.054], [0.413, 3.027, 18.901], [10.156, 7.083, 9.889], [8.967, 9.886, 14.878], [7.772, 10.251, 11.788], [1.782, 10.019, 13.419], [0.823, 3.657, 5.313], [4.324, 8.315, 10.491], [6.197, 1.546, 9.572], [10.205, 9.396, 11.313], [0.348, 3.934, 11.229], [1.962, 3.623, 10.868], [3.788, 9.513, 7.855], [1.086, 4.467, 7.764], [6.609, 2.054, 5.203], [2.963, 7.455, 5.885], [2.994, 4.733, 10.242], [4.731, 3.863, 5.578], [5.646, 2.536, 11.868], [4.38, 5.232, 9.471], [4.02, 1.155, 5.049], [8.35, 4.552, 14.802], [0.057, 7.087, 12.564], [5.846, 8.839, 10.676], [8.201, 5.135, 6.884], [9.337, 1.757, 5.455], [6.716, 5.608, 6.315], [8.428, 5.922, 15.729], [8.079, 3.522, 6.912], [2.84, 0.066, 7.087], [6.01, 0.874, 8.078], [4.468, 6.776, 9.988], [5.057, 2.26, 5.736], [9.622, 5.495, 6.114], [9.545, 2.994, 10.698], [6.386, 2.91, 10.477], [3.342, 8.028, 7.362], [1.396, 0.926, 5.008], [5.08, 5.308, 6.303], [3.217, 9.36, 13.181], [7.035, 8.775, 11.761], [7.493, 1.018, 7.399], [4.331, 10.63, 13.18], [6.986, 4.73, 13.904], [1.676, 6.366, 5.902], [5.611, 4.241, 9.916], [9.344, 10.611, 11.951], [9.81, 2.994, 9.116], [4.261, 6.503, 5.504], [3.596, 9.348, 9.461], [7.951, 3.325, 10.831], [0.707, 5.04, 6.251], [9.834, 7.811, 11.32], [0.707, 1.94, 7.28], [2.552, 3.012, 12.256], [5.08, 1.998, 7.348], [9.774, 1.531, 11.361], [8.821, 5.157, 22.617], [1.93, 0.543, 16.745], [5.591, 8.25, 16.364], [3.569, 2.57, 23.723], [7.069, 2.571, 23.725], [3.262, 8.583, 17.699], [5.318, 6.519, 24.098], [3.445, 1.954, 16.767], [3.192, 3.13, 19.07], [1.868, 0.444, 20.311], [8.424, 8.082, 17.282], [8.972, 9.321, 18.699], [0.065, 9.293, 22.341], [8.822, 3.714, 24.147], [3.569, 9.292, 22.338], [3.726, 0.496, 18.468], [0.376, 2.448, 14.582], [3.573, 6.571, 22.139], [9.62, 10.69, 13.574], [8.704, 7.88, 20.066], [7.063, 9.291, 22.34], [8.814, 10.405, 22.624], [7.067, 6.572, 22.139], [8.815, 1.271, 24.097], [1.586, 5.408, 20.362], [1.82, 9.898, 18.417], [5.317, 10.409, 22.628], [7.074, 4.042, 22.331], [1.818, 3.712, 24.141], [-0.104, 1.509, 20.072], [5.352, 10.622, 20.456], [6.991, 6.847, 16.862], [5.471, 5.376, 20.472], [0.07, 6.573, 22.138], [5.322, 5.159, 22.616], [5.318, 1.274, 24.104], [0.066, 7.816, 23.728], [8.792, 10.591, 20.478], [3.568, 7.817, 23.727], [6.079, 7.785, 18.806], [8.813, 8.96, 24.152], [3.532, 5.583, 18.005], [1.032, 0.709, 14.868], [0.566, 8.366, 19.012], [7.071, 6.585, 20.074], [0.068, 2.569, 23.721], [1.817, 6.517, 24.094], [3.572, 4.041, 22.329], [1.817, 1.27, 24.094], [0.065, 1.322, 22.138], [7.555, 10.62, 15.266], [7.124, 1.368, 19.935], [7.064, 7.816, 23.728], [1.543, 6.272, 15.213], [-0.002, 6.66, 19.975], [1.817, 10.404, 22.622], [5.194, 9.485, 18.008], [1.758, 4.525, 18.449], [9.776, 4.803, 14.044], [8.808, 5.377, 20.401], [2.951, 1.905, 14.809], [7.546, 2.363, 18.151], [3.575, 1.322, 22.14], [1.817, 8.96, 24.15], [3.867, 1.546, 20.161], [5.529, 2.69, 20.017], [7.065, 1.322, 22.141], [0.07, 4.042, 22.327], [5.314, 8.963, 24.156], [1.821, 5.156, 22.616], [8.818, 6.519, 24.096], [5.32, 3.716, 24.142], [7.023, 5.358, 18.31], [8.91, 3.997, 18.633], [0.002, 5.585, 18.251], [8.928, 8.324, 14.537], [2.221, 3.626, 16.608], [10.127, 10.165, 15.95], [-0.098, 0.281, 18.499], [6.811, 1.86, 16.379], [8.192, 3.287, 15.787], [4.986, 4.376, 18.752], [10.207, 6.754, 14.478], [5.176, 2.98, 17.256], [1.728, 3.97, 14.51], [4.243, 2.252, 13.161], [5.134, 0.462, 16.394], [3.664, 8.499, 14.506], [5.643, 9.58, 14.647], [8.731, 2.629, 20.3], [3.506, 7.017, 16.137], [4.081, 4.402, 13.885], [7.102, 10.355, 18.402], [5.655, 2.768, 14.791]]}, "notes_on_the_results": {"known_limit": "Where our DFT code holds a lanthanide's 4f shell in the core, it uses pslibrary's PAW files with an added f projector. That projector was set by agreement with VASP, so a repeat in VASP isn't wholly independent. "}, "run_times": ["melt and quench of 2 cells with the learned potential PET-MAD, 64 runs (166 atoms): 2,627 to 6,850 s each on 4 vCPUs (AMD EPYC, Intel Xeon).", "r²SCAN relaxation in our DFT code, 128 runs (166 atoms): 137 to 1,995 s each on 16 vCPUs (AMD EPYC, Intel Xeon).", "HSE06 single point in our DFT code, 4 runs (166 atoms): 693 to 1,357 s each on 16 vCPUs (AMD EPYC, Intel Xeon)."]}